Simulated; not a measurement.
{"formula": "La3Mo4O16F", "space_group": "P-1", "property": "point defect", "of": {"defect": "Mg on La's site", "site": ["La", "2i", 0.2162, 0.7206, 0.3774]}, "method": {"name": "HSE06 supercell at one k-point, with the atoms held where r²SCAN left them after a search in PBEsol, and corrected for its size", "program": "VASP 6.6.1, with our DFT code for the band gap and the permittivities, and pydefect 0.10.1 for the correction", "known_error": "Only two deep acceptors' levels were checked, which were 0.06 and 0.13 eV deeper than measured; it binds localised holes less deeply than our study in r²SCAN, by up to 2 eV in the widest gaps."}, "notes": ["Only the nearest neighbours are listed, so longer bonds may be left out.", "In such a compound of Mo, HSE06's gap may be too wide as well as too narrow, and the levels' depths err with it.", "The remaining notes are on the crystal's structure and ground state.", "In a wide-gap oxide of Ti, V, Nb, Ta, Mo or W, the gap in r²SCAN is typically 0 to 15% below the measured edge of absorption, by our tests."], "caution": "Some of these results are doubtful; see the notes after them.", "structure": {"cell": {"a": 7.255, "b": 7.461, "c": 14.74, "alpha": 102.36, "beta": 101.33, "gamma": 100.24}, "sites": [["La", "2i", 0.1085, 0.1643, 0.2389], ["La", "2i", 0.2162, 0.7206, 0.3774], ["La", "2i", 0.2797, 0.6555, 0.1052], ["Mo", "2i", 0.1603, 0.4255, 0.8309], ["Mo", "2i", 0.2286, 0.2598, 0.4883], ["Mo", "2i", 0.3089, 0.0918, 0.015], ["Mo", "2i", 0.4003, 0.9246, 0.6715], ["O", "2i", 0.0291, 0.7859, 0.2139], ["O", "2i", 0.0697, 0.2275, 0.5616], ["O", "2i", 0.0915, 0.5448, 0.9321], ["O", "2i", 0.1249, 0.543, 0.7412], ["O", "2i", 0.1429, 0.9613, 0.9081], ["O", "2i", 0.164, 0.4168, 0.4186], ["O", "2i", 0.191, 0.9176, 0.7151], ["O", "2i", 0.2086, 0.0572, 0.3921], ["O", "2i", 0.24, 0.3051, 0.0436], ["O", "2i", 0.2631, 0.9957, 0.1141], ["O", "2i", 0.3346, 0.8928, 0.5466], ["O", "2i", 0.3951, 0.388, 0.8611], ["O", "2i", 0.4349, 0.8498, 0.2765], ["O", "2i", 0.4505, 0.8272, 0.0001], ["O", "2i", 0.4635, 0.3375, 0.5595], ["O", "2i", 0.4752, 0.2444, 0.3], ["F", "2i", 0.2317, 0.4854, 0.2309]], "relaxed_in": "r²SCAN", "starting_structure": "a calculated one from the Materials Project"}, "values": {"host_band_gap_eV": 5.09, "stable_charges": [0, -1], "further_charges_may_be_stable": true, "transition_levels": [{"charges": "0/-1", "above_valence_band_eV": 1.03, "below_conduction_band_eV": 4.06}]}, "ground_state": {"method": "r²SCAN", "program": "our DFT code", "energy_above_hull_meV_per_atom": 8, "magnetic_order": "none"}, "notes_on_the_results": {"notes": ["Charges from +1 to −1 were calculated, in a supercell of 96 atoms whose images lie 9.4 Å apart. There, at one mean-value k-point, away from Γ, VASP relaxed eleven defect structures with PBEsol, and then, with r²SCAN, the best at each charge that the defect held. A relaxation stops, often at its first step in the second functional, once it is predicted to gain under 4 meV more in the first or 8 meV in the second, and that gain is counted. One that runs out of steps may have up to 50 meV left. The size correction (after Kumagai and Oba) uses a static permittivity of 11.8 to 14.1 by axis. Of three sites it is on the one that is lowest at a charge of −1, by 0.06 and 0.16 eV in PBEsol. Its other charges were started only there, and on another site its levels may differ.", "VASP then ran HSE06 on two of the defect's structures and on the perfect cell, with the atoms held. Those are the states that were stable in r²SCAN or might become so, and the hybrid hasn't tested any other charge. The valence-band top is the perfect cell's highest level, moved by r²SCAN's step from its k-point to the true top, and the gap of 5.1 eV is HSE06's by our DFT code.", "As the Fermi level rises through the gap, the defect's charge goes from 0 to −1. (0/−1) lies 1.03 eV above the valence-band top and 4.06 eV below the conduction-band bottom. No positive state was found to be stable in the gap (but no starting structure put a second hole into the first one's distortion).", "Counting from the valence-band top, the study from r²SCAN's energies, in the same gap, has (0/−1) at 1.27 eV. That study's energy at a charge of 0 isn't plain r²SCAN's, whose self-interaction tends to spread a carrier. The trapped hole's energy is taken from its orbital, as calculated in the same structure without that carrier.", "At a charge of −1, it has 5 O at 1.96 to 2.27 Å, where La had 8 O at 2.45 to 2.85 Å and 1 F at 2.51 Å (of which 3 O are now 3.20 to 3.40 Å away and 1 F is now 3.30 Å away), and lies 0.7 Å off the site. At a charge of 0, with one unpaired electron and 59% of the atoms' spin on one O, it has 5 O at 1.97 to 2.17 Å, where La had 8 O at 2.45 to 2.85 Å and 1 F at 2.51 Å (of which 3 O are now 3.29 to 3.58 Å away and 1 F is now 3.36 Å away), and lies 0.7 Å off the site.", "At a charge of 0, HSE06 leaves a force of 1.1 eV/Å, net of any in the perfect cell, on an atom, so that state might gain up to some tenths of an eV by relaxing. With self-interaction taken out, the study in r²SCAN traps a hole 1.27 eV from the valence-band top, at a charge of 0. Methods can differ by half an eV or more on such a carrier, even on one structure.", "At a charge of +1 at least one starting structure didn't settle, or rearranged the whole cell, and is left out."]}, "run_times": {"this_property": ["Our DFT code, r²SCAN single point (48 atoms, 18 k-points): 17 s on 16 vCPUs (AMD EPYC).", "Our DFT code, HSE06 single point with band energies (48 atoms, 8 k-points, bands at 5 k-points): 8.1 min on 32 vCPUs (AMD EPYC).", "Our DFT code, r²SCAN single point with band energies (48 atoms, 32 k-points, bands at 4 k-points): 11 s on 16 vCPUs (AMD EPYC).", "Our DFT code, r²SCAN DFPT Γ-point phonons, permittivity and Born charges with their ground state (48 atoms, 18 k-points, further k-points of its own for the field's response): 5.0 min on 16 vCPUs (AMD EPYC).", "pydefect, finite-size charge corrections, 23 runs: 2 to 6 s each on 4 vCPUs, summing to 64 s.", "Its runs, timed or not, include those on the perfect crystal, and the semilocal search for the defect's structures."]}}